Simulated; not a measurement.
{"formula": "K2PbCoO4", "space_group": "I-4", "property": "magnetic ordering temperature, exchange couplings and magnons", "method": {"name": "r²SCAN+U (U = 2.3 eV on Co) fit to collinear orders' energies, with a classical Monte Carlo", "program": "The DFT code and UppASD 6.0.2", "known_error": "On oxides and fluorides with a U it was mostly too low, and came within a quarter of the measured ordering temperature for 7 of 9 in our first test but only 1 of 11 in a second, where it gave 0.1 to 2 times the measured one, and it was far too high for a ferromagnetic iodide."}, "notes": ["The couplings are from the energies of collinear orders, with the relaxed crystal held. 14 runs were made, in cells of up to 32 atoms. The k-meshes have 32 to 75 points.", "The Curie–Weiss temperature is much rougher than an ordering temperature, and can have the wrong sign where couplings compete.", "A coupling's neighbours are the number of such pairs that an atom of its first site has, on average.", "With the same couplings, quantum spins S would have mean-field and Curie–Weiss temperatures (S + 1)/S times as large as these classical ones.", "With a U the couplings and magnons may still be too strong. Classical spins order too low, which can hide that in the temperature.", "The values leave out spin–orbit coupling.", "The remaining notes are on the crystal's structure and ground state.", "In our tests on oxides, the gap in r²SCAN with a U missed measured ones by 0.5 eV on average, and was about as often too wide as too narrow.", "r²SCAN+U can choose the wrong magnetic order, or give one to a crystal that really has none."], "caution": "Some of these results are doubtful; see the notes after them.", "values": {"curie_temperature_K": 13, "mean_field_temperature_K": 16, "curie_weiss_temperature_K": 16, "model_keeps_the_order": true, "magnon_bandwidth_meV": 5.7, "spin_wave_stiffness_meV_Å2": 15, "exchange_stiffness_pJ_per_m": 0.13, "mean_spins_with_what_they_induce_μB": {"Co": 3.0}, "chief_couplings": [{"pair": "Co–Co", "distance_Å": 5.66, "neighbours": 8, "J_meV": 0.53}]}, "structure": {"cell": {"a": 6.033, "c": 7.433}, "sites": [["K", "2a", 0, 0, 0], ["K", "2c", 0, 0.5, 0.25], ["Pb", "2b", 0, 0, 0.5], ["Co", "2d", 0, 0.5, 0.75], ["O", "8g", 0.1611, 0.2518, 0.6433]], "relaxed_in": "r²SCAN+U (U = 2.3 eV on Co)", "starting_structure": "a calculated one from the Alexandria database"}, "ground_state": {"method": "r²SCAN+U", "program": "dft", "energy_above_hull_meV_per_atom": 56, "magnetic_order": "ferromagnetic"}, "notes_on_the_results": {"notes": ["They are fitted to E = −Σ J e·e over pairs of unit vectors, so a positive J favours parallel spins. There are 4 couplings, out to 8.5 Å, which take in those of longer bonds. Of the couplings, 3 are too small to tell from none, and taken as none. The fit misses the energies by 0.05 meV per spin, where those energies span 4.3 meV per spin. So large a misfit could hide weak couplings that matter, so the results are rough.", "All of one atom's couplings add up to: Co +4.26 meV.", "In the model this order is stable against every small turn, so no spiral, canting or other order lies lower.", "The magnons are from linear spin-wave theory without anisotropy. Their stiffness is the geometric mean of three principal values that run from 13 to 20 meV Å²."]}, "run_times": {"this_property": ["r²SCAN+U single point, 12 runs (spin-polarised): from 9 s (16 atoms, 75 k-points) to 42 s (32 atoms, 36 k-points) on 16 vCPUs, summing to 4.5 min.", "r²SCAN+U single point, 2 runs (16 atoms, 64 k-points, spin-polarised): 28 to 32 s each on 4 vCPUs (Intel Xeon).", "UppASD, classical Heisenberg Monte Carlo temperature scan with the model's ground state and spin waves (1 spin and 4 couplings per cell, supercells of some thousands of spins): 22 s on 16 vCPUs (AMD EPYC).", "Together these used 82 vCPU-minutes."]}}